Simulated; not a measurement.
{"title": "Ge₂H₆(g) → Ge₂H₅* + H*, at two neighbouring top atoms (bare Si and bare Si) on otherwise H-covered Si(111)", "sort": "dissociative adsorption", "process": "epitaxy on Si from the vapour, or its doping, pretreatment or contamination", "equation": "Ge₂H₆(g) → Ge₂H₅* + H*", "surface": "H-covered Si(111): unreconstructed. Each dangling bond bears H, except at the reacting site. The site is two neighbouring top atoms (Si and Si), which are bare. What it costs to uncover a site isn't counted. In the equation, * marks a group on the surface.", "molecules": ["digermane"], "series": [{"series": "dissociative adsorption, as the face changes (reaction: Ge₂H₆(g) → Ge₂H₅* + H*; crystal: Si; cover of the other sites: H)", "what_changes": "the face", "here": "(111), at two neighbouring top atoms (bare Si and bare Si)"}, {"series": "dissociative adsorption, as the reaction changes (crystal: Si; face: (111); cover of the other sites: H; at two neighbouring top atoms (bare Si and bare Si))", "what_changes": "the reaction", "here": "Ge₂H₆(g) → Ge₂H₅* + H*"}], "method": {"slab": "The slab has 8 atomic layers, and was built at the bulk's r²SCAN+rVV10 lattice constants. Its lowest two layers are held, as is the underside's ending of H. The top's reconstruction and cover were chosen, and weren't tested against others. For this record DFT relaxed all but the 27 held atoms of the slab's 88 (Si₇₂H₁₆), in a periodic cell of 11.53 by 11.53 Å at 120° (1.15 nm²) that is 30 Å high.", "dft": "Plane-wave PAW DFT in our DFT code, with a cutoff of 510 eV (around which the plane waves fade out), a 2×2 mesh of k-points shifted from Γ by 0.5 and 0.5 of a step, Gaussian smearing of 0.02 eV and a dipole correction. Each gas is one molecule in a box, at the same cutoff. Structures were converged on r²SCAN+rVV10's own forces, to 0.03 eV/Å unless a doubt says otherwise, by our optimiser, in which a learned potential only chooses the next point. Each energy is then a single point with a search for lower electronic states, magnetic ones included. The values in HSE06-D3(BJ), rev-vdW-DF2 and RPBE are such single points on r²SCAN+rVV10's structures, and not those methods' own minima or saddles. RPBE has no dispersion term, so can put a state that dispersion binds, as it does a large adsorbed molecule, far too high.", "search": "Paths were searched with the potential PET-MAD (PET-MAD-S 1.6, learned from r²SCAN without spin), with D3(BJ) added. From 2 choices of reacting atoms it relaxed 112 poses with the bonds half made, tried to climb from 20 of them to saddles, and drove the bonds from 10 other starts, and found 14 paths, repeats included. 3 of the lowest paths were then tried in DFT. The record gives one that runs downhill from the gas if there is one, and otherwise the lowest, preferring those without side reactions. Each saddle has a negative curvature in DFT, and was followed down on both sides. A lower path, or another reaction altogether, may exist. Any barrier between the gas and the path's start wasn't searched for in DFT.", "zero_point_terms": "They are harmonic, from the vibrations of 15 atoms at and around the reacting bonds, with all the others held. Each is for r²SCAN+rVV10's own states, and needn't suit a method whose value is between others."}, "known_errors": ["This sort of step missed our check against measurements. Against 3 measured activation energies of hydrides' and HCl's sticking on Si(001) and Ge(001), with zero-point terms added and the lowest of our mechanisms for each, r²SCAN+rVV10 was off by 0.33 eV on average (98% of their mean size), and too low in each. On the same structures the error was 0.26 eV (77%) in HSE06-D3(BJ), 0.21 eV (62%) in rev-vdW-DF2, 0.19 eV (57%) in RPBE. An apparent activation energy of sticking is only a rough measure of the saddle's energy from the gas.", "In 94 random steps of this kind, a second search with two to four times the tries found a path more than 0.1 eV lower, or one with no barrier, in 6, where barriers averaged 1.0 eV. Six slower ones hadn't ended, and neither search can find a mechanism that wasn't among its routes.", "On our structures, mostly of non-metals, VASP's single points repeated 133 of r²SCAN+rVV10's barriers to 0.008 eV on average (1% of their mean size), and 159 reaction energies to 0.012 eV (1%). A finer k-mesh moved such values by under 0.01 eV on average (under 1%), and by 0.17 eV at most.", "Energies are electronic ones, extrapolated to no smearing, with no zero-point, thermal or entropy terms and no spin–orbit coupling. They hold for this slab and coverage, and the slab's size wasn't varied for this case."], "reacting_bonds": {"site_and_mechanism": "Ge₂H₅ goes to a surface Si atom and H to the other", "bonds_to_form": ["Ge90–Si5", "H91–Si1"], "bonds_to_break": ["Ge90–H91"]}, "outcome": "One saddle was found on the path.", "values": [{"quantity": "barrier", "definition": "The energy of the saddle less that of the path's start.", "eV": {"r²SCAN+rVV10": 0.1, "HSE06-D3(BJ)": 0.11, "rev-vdW-DF2": 0.09, "RPBE": 0.14}, "agreement": "The slab's 3 methods with dispersion span 0.02 eV.", "zero_point_term_to_add_eV": {"r²SCAN+rVV10": -0.03}}, {"quantity": "saddle's energy from the gas", "definition": "The energy of the saddle less that of the reactants apart. It's negative where the saddle lies below the gas's level.", "eV": {"r²SCAN+rVV10": -0.27, "HSE06-D3(BJ)": -0.43, "rev-vdW-DF2": -0.52, "RPBE": 0.13}, "agreement": "The slab's 3 methods with dispersion agree on the sign, and span 0.25 eV, or 93% of r²SCAN+rVV10's value. RPBE, without dispersion, has the opposite sign to r²SCAN+rVV10.", "zero_point_term_to_add_eV": {"r²SCAN+rVV10": -0.03}}, {"quantity": "reverse barrier", "definition": "The energy of the saddle less that of the path's end.", "eV": {"r²SCAN+rVV10": 2.48, "HSE06-D3(BJ)": 2.52, "rev-vdW-DF2": 2.24, "RPBE": 2.24}, "agreement": "The slab's 3 methods with dispersion span 0.28 eV, or 11% of r²SCAN+rVV10's value.", "zero_point_term_to_add_eV": {"r²SCAN+rVV10": -0.08}}, {"quantity": "adsorption energy", "definition": "The energy of the path's start less that of the reactants apart. It's negative where the gas binds, before it reacts. Only places near the reacting sites were searched.", "eV": {"r²SCAN+rVV10": -0.36, "HSE06-D3(BJ)": -0.54, "rev-vdW-DF2": -0.61, "RPBE": -0.01}, "agreement": "The slab's 3 methods with dispersion agree on the sign, and span 0.25 eV, or 69% of r²SCAN+rVV10's value.", "zero_point_term_to_add_eV": {"r²SCAN+rVV10": 0.0}}, {"quantity": "reaction energy", "definition": "The energy of the path's end less that of the reactants apart. It's negative where the step releases energy. The product is the minimum in which this path ends, and may not be the lowest.", "eV": {"r²SCAN+rVV10": -2.75, "HSE06-D3(BJ)": -2.95, "rev-vdW-DF2": -2.76, "RPBE": -2.11}, "agreement": "The slab's 3 methods with dispersion agree on the sign, and span 0.20 eV, or 7% of r²SCAN+rVV10's value. RPBE, without dispersion, has the same sign as r²SCAN+rVV10.", "zero_point_term_to_add_eV": {"r²SCAN+rVV10": 0.04}}], "rate_constants": {"about": "log₁₀ of rates in s⁻¹ over one saddle at one site, by harmonic transition-state theory. Each takes its method's energies, and r²SCAN+rVV10's quantum vibrations of the atoms that the zero-point terms cover, with those under 50 cm⁻¹ raised to that. The spread is that of the methods with dispersion. It isn't the whole error, since tunnelling, other paths, anharmonic motion and the other atoms' entropy are left out. None is given where a barrier is too low for the theory, or from a molecule that the method binds by under 3kT. They haven't been checked against measurements, and aren't rates of growth or etching.", "tables": [{"of": "From the gas over the saddle. It's for a free site and an ideal gas at 1 Torr, and holds while adsorbed molecules mostly desorb again. None is given where they would mostly fill the site.", "rates": [{"celsius": 400, "log10_per_second": {"r²SCAN+rVV10": 3.1, "HSE06-D3(BJ)": 4.3, "rev-vdW-DF2": null, "RPBE": 0.1}}, {"celsius": 600, "log10_per_second": {"r²SCAN+rVV10": 2.7, "HSE06-D3(BJ)": 3.7, "rev-vdW-DF2": 4.2, "RPBE": 0.5}, "spread_in_decades": 1.5}, {"celsius": 800, "log10_per_second": {"r²SCAN+rVV10": 2.6, "HSE06-D3(BJ)": 3.4, "rev-vdW-DF2": 3.8, "RPBE": 0.7}, "spread_in_decades": 1.2}, {"celsius": 1000, "log10_per_second": {"r²SCAN+rVV10": 2.5, "HSE06-D3(BJ)": 3.2, "rev-vdW-DF2": 3.5, "RPBE": 1.0}, "spread_in_decades": 1.0}]}, {"of": "From the path's start over the saddle. The molecule can desorb instead, so this doesn't rank gases by how readily they react.", "rates": [{"celsius": 400, "log10_per_second": {"r²SCAN+rVV10": 11.5, "HSE06-D3(BJ)": 11.4, "rev-vdW-DF2": 11.5, "RPBE": null}, "spread_in_decades": 0.1}, {"celsius": 600, "log10_per_second": {"r²SCAN+rVV10": 11.6, "HSE06-D3(BJ)": 11.6, "rev-vdW-DF2": 11.7, "RPBE": null}, "spread_in_decades": 0.1}, {"celsius": 800, "log10_per_second": {"r²SCAN+rVV10": 11.7, "HSE06-D3(BJ)": 11.7, "rev-vdW-DF2": 11.7, "RPBE": null}, "spread_in_decades": 0.0}, {"celsius": 1000, "log10_per_second": {"r²SCAN+rVV10": 11.8, "HSE06-D3(BJ)": 11.7, "rev-vdW-DF2": 11.8, "RPBE": null}, "spread_in_decades": 0.1}]}, {"of": "Backwards from the path's end over the saddle.", "rates": [{"celsius": 400, "log10_per_second": {"r²SCAN+rVV10": -5.2, "HSE06-D3(BJ)": -5.6, "rev-vdW-DF2": -3.5, "RPBE": -3.4}, "spread_in_decades": 2.1}, {"celsius": 600, "log10_per_second": {"r²SCAN+rVV10": -1.1, "HSE06-D3(BJ)": -1.3, "rev-vdW-DF2": 0.3, "RPBE": 0.3}, "spread_in_decades": 1.6}, {"celsius": 800, "log10_per_second": {"r²SCAN+rVV10": 1.6, "HSE06-D3(BJ)": 1.4, "rev-vdW-DF2": 2.7, "RPBE": 2.7}, "spread_in_decades": 1.3}, {"celsius": 1000, "log10_per_second": {"r²SCAN+rVV10": 3.4, "HSE06-D3(BJ)": 3.2, "rev-vdW-DF2": 4.3, "RPBE": 4.3}, "spread_in_decades": 1.1}]}]}, "states": {"about": "All of these are r²SCAN+rVV10's, unless a key names another method. An atom's number is its place in the cell, and a bonded neighbour is any atom within about 1.3 times the sum of the covalent radii, which at a saddle can be a mere contact. Energies count from the surface before the step, with any arriving gas far away. An imaginary wavenumber is from DFT's curvature along a direction that the optimiser's model gave, so its size is a lower limit. Stiff vibrations are the harmonic ones above 1300 cm⁻¹, of the atoms around the reacting bonds alone. Bader's charges are left out where their basins were doubtful, and on a slab with covalent bonds between like atoms, where their signs can mislead. Löwdin's are on another scale, and are too positive by the electrons that their orbitals miss, as their mean shows. Atoms' moments are Hirshfeld's. A slab's gap and edges are those of the whole thin slab at its k-points, surface states and underside included, so they aren't the material's own. Those points omit Γ, so they can overstate even the slab's gap, and serve only to compare states. Where a molecule has no bound empty level, its LUMO is a state of its box. The dipole is the whole cell's, and is positive where its positive end is on top.", "in_order": [{"state": "the surface before the step", "is": "a minimum", "bonded_neighbours_Å": {"Si1": "Si10 2.33, Si14 2.33, Si13 2.33", "Si5": "Si18 2.33, Si14 2.33, Si17 2.33"}, "loewdin_charges_e": {"Si1": 0.03, "Si5": 0.03, "mean of all atoms": 0.04}, "moments_muB": {"cell": 0.0, "Si1": -0.58, "Si5": 0.58}, "gap_eV": {"r²SCAN+rVV10": 1.05, "HSE06-D3(BJ)": 1.42}, "band_edges_from_the_vacuum_eV": {"r²SCAN+rVV10": {"highest_filled": -5.02, "lowest_empty": -3.98}, "HSE06-D3(BJ)": {"highest_filled": -5.24, "lowest_empty": -3.82}}, "dipole_e_Å": -0.02}, {"state": "the arriving gas", "is": "a molecule of Ge₂H₆", "lengths_Å": {"Ge90–H91": 1.52}, "stiff_vibrations_per_cm": [2136, 2141, 2145, 2146, 2155, 2156], "bonded_neighbours_Å": {"Ge90": "H92 1.52, H93 1.52, H91 1.52, Ge89 2.40", "H91": "Ge90 1.52"}, "loewdin_charges_e": {"Ge90": 0.28, "H91": -0.04, "mean of all atoms": 0.04}, "homo_lumo_gap_eV": {"r²SCAN+rVV10": 6.99, "HSE06-D3(BJ)": 7.16}}, {"state": "the path's start", "is": "a minimum", "energy_eV": -0.36, "lengths_Å": {"Ge90–Si5": 4.47, "H91–Si1": 1.74, "Ge90–H91": 1.62}, "stiff_vibrations_per_cm": [1757, 2101, 2138, 2167, 2181, 2199], "bonded_neighbours_Å": {"Si1": "H91 1.74, Si14 2.33, Si13 2.34, Si10 2.34", "Si5": "Si14 2.36, Si17 2.37, Si18 2.37", "Ge90": "H93 1.52, H92 1.53, H91 1.62, Ge89 2.41", "H91": "Ge90 1.62, Si1 1.74"}, "loewdin_charges_e": {"Si1": 0.25, "Si5": -0.24, "Ge90": 0.38, "H91": -0.07, "mean of all atoms": 0.04}, "gap_eV": {"r²SCAN+rVV10": 0.87, "HSE06-D3(BJ)": 1.26}, "dipole_e_Å": 0.41}, {"state": "the saddle", "is": "a saddle", "energy_eV": -0.27, "lengths_Å": {"Ge90–Si5": 3.57, "H91–Si1": 1.7, "Ge90–H91": 1.72}, "angles_deg": {"H91–Ge90–Si5": 67, "Ge90–H91–Si1": 168}, "imaginary_wavenumber_per_cm": 42, "stiff_vibrations_per_cm": [1466, 2070, 2086, 2151, 2157, 2185], "bonded_neighbours_Å": {"Si1": "H91 1.70, Si14 2.32, Si13 2.34, Si10 2.35", "Si5": "Si14 2.33, Si17 2.36, Si18 2.37", "Ge90": "H93 1.52, H92 1.54, H91 1.72, Ge89 2.40", "H91": "Si1 1.70, Ge90 1.72"}, "loewdin_charges_e": {"Si1": 0.21, "Si5": -0.18, "Ge90": 0.32, "H91": -0.08, "mean of all atoms": 0.04}, "gap_eV": {"r²SCAN+rVV10": 0.83, "HSE06-D3(BJ)": 1.14}, "dipole_e_Å": 0.19}, {"state": "the path's end", "is": "a minimum", "energy_eV": -2.75, "lengths_Å": {"Ge90–Si5": 2.39, "H91–Si1": 1.5, "Ge90–H91": 3.76}, "stiff_vibrations_per_cm": [2091, 2104, 2125, 2142, 2143, 2151], "bonded_neighbours_Å": {"Si1": "H91 1.50, Si10 2.35, Si13 2.35, Si14 2.35", "Si5": "Si18 2.35, Si17 2.35, Si14 2.35, Ge90 2.39", "Ge90": "H93 1.53, H92 1.53, Si5 2.39, Ge89 2.41", "H91": "Si1 1.50"}, "loewdin_charges_e": {"Si1": 0.15, "Si5": 0.05, "Ge90": 0.13, "H91": -0.05, "mean of all atoms": 0.04}, "gap_eV": {"r²SCAN+rVV10": 1.26, "HSE06-D3(BJ)": 1.67}, "dipole_e_Å": 0.0}]}, "structures": {"about": "Positions in Å of the reacting groups and the atoms that hold them, with the vacuum along +z. The slab is periodic in its plane, so two bonded atoms may be printed a cell apart. The minima and saddles are r²SCAN+rVV10's.", "the path's start": "Si1 0.06 2.24 17.33; Si5 1.92 5.54 18.04; Si10 0.00 -0.06 16.90; Si13 -1.95 3.36 16.89; Si14 1.99 3.48 16.89; Si17 0.11 6.60 16.93; Si18 3.75 6.59 16.96; Ge89 1.15 4.08 21.75; Ge90 -0.28 2.57 20.55; H91 0.30 2.45 19.04; H92 -0.24 1.11 21.00; H93 -1.72 3.02 20.35; H94 0.74 5.51 21.44; H95 0.91 3.77 23.23; H96 2.59 3.80 21.39", "the saddle": "Si1 0.08 2.27 17.43; Si5 1.89 5.48 17.89; Si10 0.00 -0.03 16.95; Si13 -1.93 3.35 16.91; Si14 1.99 3.42 16.80; Si17 0.06 6.61 16.92; Si18 3.76 6.60 16.97; Ge89 2.57 4.56 21.41; Ge90 0.60 3.49 20.56; H91 0.44 2.73 19.03; H92 0.31 2.15 21.26; H93 -0.66 4.34 20.63; H94 2.32 6.05 21.25; H95 2.78 4.20 22.89; H96 3.80 4.14 20.62", "the path's end": "Si1 0.01 2.22 17.66; Si5 1.93 5.55 17.69; Si10 0.01 0.01 16.89; Si13 -1.92 3.33 16.90; Si14 1.93 3.33 16.90; Si17 0.01 6.65 16.91; Si18 3.85 6.66 16.92; Ge89 2.92 7.06 21.40; Ge90 1.86 5.35 20.07; H91 0.01 2.21 19.16; H92 2.52 4.02 20.43; H93 0.40 5.24 20.50; H94 2.22 8.40 21.25; H95 2.85 6.62 22.86; H96 4.39 7.21 21.01"}, "run_times": ["relaxations with the learned potential PET-MAD and D3(BJ) (88 atoms): 55 s on 8 vCPUs (AMD EPYC).", "r²SCAN+rVV10 relaxation in our DFT code, with the learned potential PET-MAD choosing the steps, 7 runs (88 to 96 atoms): 64 to 339 s each on 16 vCPUs (AMD EPYC, Intel Xeon).", "r²SCAN+rVV10 single point in our DFT code, with a search for lower electronic states, 10 runs (88 to 96 atoms): 71 to 357 s each on 16 vCPUs (AMD EPYC, Intel Xeon).", "search for the step's paths with the learned potential PET-MAD and D3(BJ) (96 atoms): 2,706 s on 16 vCPUs (AMD EPYC).", "r²SCAN+rVV10 relaxation of a molecule in our DFT code, with the learned potential PET-MAD choosing the steps (8 atoms): 21 s on 8 vCPUs (AMD EPYC).", "r²SCAN+rVV10 single point of a molecule in our DFT code, with a search for lower electronic states (8 atoms): 20 s on 8 vCPUs (AMD EPYC).", "r²SCAN+rVV10 search for saddles and their ends in our DFT code, with the learned potential PET-MAD choosing the steps (96 atoms): 1,707 s on 16 vCPUs (AMD EPYC).", "rev-vdW-DF2 single point of a molecule in our DFT code, with a search for lower electronic states (8 atoms): 14 s on 8 vCPUs (AMD EPYC).", "RPBE single point of a molecule in our DFT code, with a search for lower electronic states (8 atoms): 6 s on 8 vCPUs (AMD EPYC).", "HSE06-D3(BJ) single point of a molecule in our DFT code, with a search for lower electronic states (8 atoms): 18 s on 8 vCPUs (AMD EPYC).", "rev-vdW-DF2 single point in our DFT code, with a search for lower electronic states (88 atoms): 106 s on 16 vCPUs (AMD EPYC).", "RPBE single point in our DFT code, with a search for lower electronic states (88 atoms): 96 s on 16 vCPUs (AMD EPYC).", "HSE06-D3(BJ) single point in our DFT code, with a search for lower electronic states (88 atoms): 16 s on one H200.", "rev-vdW-DF2 single points on 3 structures in our DFT code, with a search for lower electronic states (96 atoms): 173 s on 16 vCPUs (AMD EPYC).", "RPBE single points on 3 structures in our DFT code, with a search for lower electronic states (96 atoms): 145 s on 16 vCPUs (AMD EPYC).", "HSE06-D3(BJ) single points on 3 structures in our DFT code, with a search for lower electronic states (96 atoms): 44 s on one H100.", "r²SCAN+rVV10 force constants by finite differences in our DFT code, 4 runs (88 to 96 atoms): 615 to 1,296 s each on 16 vCPUs (AMD EPYC, Intel Xeon).", "r²SCAN+rVV10 force constants by finite differences in our DFT code (8 atoms): 106 s on 8 vCPUs (AMD EPYC)."]}